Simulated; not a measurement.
{"formula": "Li2SO4", "space_group": "Cmcm", "property": "Bader charges", "method": {"name": "r²SCAN, with Bader's analysis of the density", "program": "our DFT code", "known_error": "In our tests on over 100 crystals, our DFT code's and VASP's mean charges of an element differed by 0.01 e in the median, and by about 0.3 e at most, in perchlorates, where our DFT code's match a calculation with all the electrons."}, "notes": ["A Bader charge is not an oxidation state: in a salt it's usually smaller, and in an alloy it also counts how the atoms share the space.", "Our own script averages the atoms' charges, and gives any maximum of the density on a bond between two like atoms of a non-metal or metalloid to those atoms.", "The remaining notes are on the crystal's structure and ground state.", "A real form can lie above another if it is made at high pressure or temperature. DFT can also misrank two forms, as r²SCAN puts rutile above anatase, and hcp Co above bcc.", "The gap in r²SCAN is typically 20 to 30% too narrow, by our tests."], "structure": {"cell": {"a": 5.483, "b": 8.121, "c": 6.1}, "sites": [["Li", "4a", 0, 0, 0], ["Li", "4c", 0, 0.3271, 0.25], ["S", "4c", 0, 0.6467, 0.25], ["O", "8f", 0, 0.2484, 0.5535], ["O", "8g", 0.2181, 0.5369, 0.25]], "relaxed_in": "r²SCAN", "starting_structure": "a calculated one from the Materials Project"}, "values": {"mean_charges_e": {"Li": 0.92, "S": 4.08, "O": -1.48}, "mean_basin_volumes_Å3": {"Li": 3.2, "S": 3.4, "O": 14.5}}, "ground_state": {"method": "r²SCAN", "program": "our DFT code", "energy_above_hull_meV_per_atom": 35, "magnetic_order": "none"}, "notes_on_the_results": {"notes": ["The remaining notes are on the crystal's structure and ground state.", "The crystal lies 35 meV per atom above another structure of this formula, a measured one (COD 2106816) in space group P2_1/c."]}, "run_times": {"this_property": ["Our DFT code, r²SCAN single point with Bader charges (14 atoms, 320 k-points): 18 s on 4 vCPUs (AMD EPYC)."]}}